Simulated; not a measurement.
{"formula": "Ag2Pt(NH3)4(C2O4)2", "space_group": "P2_1/c", "property": "electric field gradients and quadrupole couplings", "method": {"name": "r²SCAN+rVV10", "program": "dft", "known_error": "In our tests on 74 crystals, 83 quadrupole couplings of various elements lay typically 10% from the measured ones, and within 25% four times in five, though small ones can be far off."}, "notes": ["The gradients are for atoms at rest. Vzz is the tensor's principal value of largest size. A coupling is the size of eQVzz/h, for the isotope's tabulated quadrupole moment Q (Stone, IAEA, INDC(NDS)-0833, 2021). A site's number counts its element's sites in the structure's order.", "Spin–orbit coupling is left out, which can move the gradients at and beside Pt. In our tests it moved some heavy elements' by next to nothing, and Bi's in Bi₂Se₃ by over half.", "Our tests had no ²H, and no ¹⁴N in a molecule. Where water or a CH₃, NH₃ or NH₄ group turns, a measured coupling is an average, and can be far smaller.", "The remaining notes are on the crystal's structure and ground state.", "r²SCAN+rVV10 puts Cu's and Ag's filled d levels too high, so such a compound's gap is typically 0.6 to 1.1 eV too narrow, and can close.", "With spin–orbit coupling a gap in r²SCAN+rVV10 is usually too narrow, so it needn't be nearer the real one than the gap without."], "caution": "The crystal's structure or ground state is in some doubt; see the notes after the results.", "structure": {"cell": {"a": 3.416, "b": 8.911, "c": 20.417, "beta": 101.66}, "sites": [["Ag", "4e", 0.4902, 0.2392, 0.165], ["Pt", "2a", 0, 0, 0], ["C", "4e", 0.0196, 0.7439, 0.5868], ["C", "4e", 0.0567, 0.104, 0.8732], ["O", "4e", 0.0219, 0.6302, 0.111], ["O", "4e", 0.0471, 0.5222, 0.4038], ["O", "4e", 0.089, 0.716, 0.528], ["O", "4e", 0.1151, 0.1161, 0.816], ["N", "4e", 0.4259, 0.1271, 0.2538], ["N", "4e", 0.4809, 0.633, 0.9217], ["H", "4e", 0.2469, 0.0948, 0.5551], ["H", "4e", 0.28, 0.1964, 0.2808], ["H", "4e", 0.2591, 0.033, 0.2405], ["H", "4e", 0.3723, 0.6952, 0.9559], ["H", "4e", 0.3164, 0.5968, 0.2148], ["H", "4e", 0.3061, 0.5401, 0.9097]], "relaxed_in": "r²SCAN+rVV10", "starting_structure": "a measured one from the Crystallography Open Database"}, "values": {"sites": {"Ag": {"Vzz_1e21_V_per_m2": -25.3, "asymmetry": 0.11}, "Pt": {"Vzz_1e21_V_per_m2": null}, "C1": {"Vzz_1e21_V_per_m2": 3.34, "asymmetry": 0.58}, "C2": {"Vzz_1e21_V_per_m2": 3.23, "asymmetry": 0.53}, "O1": {"Vzz_1e21_V_per_m2": -13.8, "asymmetry": 0.2, "isotope": "17O", "quadrupole_coupling_size_MHz": 8.55, "highest_NQR_line_MHz": 2.54}, "O2": {"Vzz_1e21_V_per_m2": 10.1, "asymmetry": 0.39, "isotope": "17O", "quadrupole_coupling_size_MHz": 6.24, "highest_NQR_line_MHz": 1.82}, "O3": {"Vzz_1e21_V_per_m2": 10.4, "asymmetry": 0.37, "isotope": "17O", "quadrupole_coupling_size_MHz": 6.41, "highest_NQR_line_MHz": 1.87}, "O4": {"Vzz_1e21_V_per_m2": -13.7, "asymmetry": 0.19, "isotope": "17O", "quadrupole_coupling_size_MHz": 8.46, "highest_NQR_line_MHz": 2.52}, "N1": {"Vzz_1e21_V_per_m2": -4.15, "asymmetry": 0.16, "Vzz_axis": "at 71° to the line to its nearest atom, an H", "isotope": "14N", "quadrupole_coupling_size_MHz": 2.05, "highest_NQR_line_MHz": 1.62}, "N2": {"Vzz_1e21_V_per_m2": -4.38, "asymmetry": 0.2, "Vzz_axis": "at 69° to the line to its nearest atom, an H", "isotope": "14N", "quadrupole_coupling_size_MHz": 2.17, "highest_NQR_line_MHz": 1.74}, "H1": {"Vzz_1e21_V_per_m2": 3.69, "asymmetry": 0.05, "isotope": "2H", "quadrupole_coupling_size_MHz": 0.255, "highest_NQR_line_MHz": 0.194}, "H2": {"Vzz_1e21_V_per_m2": 3.17, "asymmetry": 0.1, "isotope": "2H", "quadrupole_coupling_size_MHz": 0.219, "highest_NQR_line_MHz": 0.17}, "H3": {"Vzz_1e21_V_per_m2": 3.32, "asymmetry": 0.07, "isotope": "2H", "quadrupole_coupling_size_MHz": 0.229, "highest_NQR_line_MHz": 0.176}, "H4": {"Vzz_1e21_V_per_m2": 3.39, "asymmetry": 0.09, "isotope": "2H", "quadrupole_coupling_size_MHz": 0.234, "highest_NQR_line_MHz": 0.181}, "H5": {"Vzz_1e21_V_per_m2": 3.53, "asymmetry": 0.06, "isotope": "2H", "quadrupole_coupling_size_MHz": 0.244, "highest_NQR_line_MHz": 0.187}, "H6": {"Vzz_1e21_V_per_m2": 3.2, "asymmetry": 0.09, "isotope": "2H", "quadrupole_coupling_size_MHz": 0.221, "highest_NQR_line_MHz": 0.171}}}, "ground_state": {"method": "r²SCAN+rVV10", "program": "dft", "energy_above_hull_meV_per_atom": 149, "magnetic_order": "none"}, "notes_on_the_results": {"notes": ["In 10²¹ V/m², Vzz comes out as −18.7 (asymmetry 0.71) at Pt. That isn't given as a value, since it's what is left of large parts that cancel, on which our codes have disagreed.", "By Löwdin's projections, N1's p orbital along the axis of Vzz holds 1.67 electrons, and the two across it 1.36 each on average; N2's p orbital along the axis of Vzz holds 1.68 electrons, and the two across it 1.35 each on average. These counts move charge from anions to cations, so they compare only between sites with like neighbours, and to about 0.03 electron. In our tests such counts followed large changes of a gradient, but not always those of about 10%.", "The remaining notes are on the crystal's structure and ground state.", "Its volume ends 6% smaller than in the measured structure from which it began. The calculation leaves out thermal and zero-point expansion.", "The ground state's band edges weren't searched for again with spin–orbit coupling, so its gap with that may be too wide."]}, "run_times": {"this_property": ["r²SCAN+rVV10 single point with electric field gradients (62 atoms, 72 k-points): 43 s on 16 vCPUs (Intel Xeon).", "r²SCAN+rVV10 single point (62 atoms, 72 k-points): 62 s on 16 vCPUs (Intel Xeon).", "Together these used 28 vCPU-minutes."]}}